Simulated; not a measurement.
{"formula": "LaY3Al8", "space_group": "R3m", "property": "electric field gradients and quadrupole couplings", "method": {"name": "r²SCAN", "program": "dft", "known_error": "In our tests on 74 crystals, 83 quadrupole couplings of various elements lay typically 10% from the measured ones, and within 25% four times in five, though small ones can be far off."}, "notes": ["The gradients are for atoms at rest. Vzz is the tensor's principal value of largest size. A coupling is the size of eQVzz/h, for the isotope's tabulated quadrupole moment Q (Stone, IAEA, INDC(NDS)-0833, 2021). A site's number counts its element's sites in the structure's order."], "caution": "Some of these results are doubtful; see the notes after them.", "structure": {"cell": {"a": 5.605, "c": 27.489}, "sites": [["La", "3a", 0, 0, 0], ["Y", "3a", 0, 0, 0.125], ["Y", "3a", 0, 0, 0.5003], ["Y", "3a", 0, 0, 0.6251], ["Al", "3a", 0, 0, 0.3121], ["Al", "3a", 0, 0, 0.813], ["Al", "9b", 0.1662, 0.8338, 0.3977], ["Al", "9b", 0.1673, 0.8327, 0.8944]], "relaxed_in": "r²SCAN", "starting_structure": "a calculated one from the Alexandria database"}, "values": {"sites": {"La": {"Vzz_1e21_V_per_m2": -0.85, "asymmetry": 0.0, "isotope": "139La", "quadrupole_coupling_size_MHz": 4.21, "highest_NQR_line_MHz": 0.903}, "Y1": {"Vzz_1e21_V_per_m2": 1.92, "asymmetry": 0.0}, "Y2": {"Vzz_1e21_V_per_m2": null}, "Y3": {"Vzz_1e21_V_per_m2": -2.03, "asymmetry": 0.0}, "Al1": {"Vzz_1e21_V_per_m2": 1.67, "asymmetry": 0.0, "Vzz_axis": "along c", "isotope": "27Al", "quadrupole_coupling_size_MHz": 5.94, "highest_NQR_line_MHz": 1.78}, "Al2": {"Vzz_1e21_V_per_m2": 0.92, "asymmetry": 0.0, "Vzz_axis": "along c", "isotope": "27Al", "quadrupole_coupling_size_MHz": 3.25, "highest_NQR_line_MHz": 0.975}, "Al3": {"Vzz_1e21_V_per_m2": 1.37, "asymmetry": 0.34, "Vzz_axis": "at 35° to its shortest bond (to Al)", "isotope": "27Al", "quadrupole_coupling_size_MHz": 4.85, "highest_NQR_line_MHz": 1.43}, "Al4": {"Vzz_1e21_V_per_m2": 1.17, "asymmetry": 0.35, "Vzz_axis": "at 35° to its shortest bond (to Al)", "isotope": "27Al", "quadrupole_coupling_size_MHz": 4.15, "highest_NQR_line_MHz": 1.22}}}, "ground_state": {"method": "r²SCAN", "program": "dft", "energy_above_hull_meV_per_atom": 15, "magnetic_order": "none"}, "notes_on_the_results": {"notes": ["In 10²¹ V/m², Vzz comes out as +0.01 (asymmetry 0.00) at Y2. That isn't given as a value, since it changes much with the k-points.", "By Löwdin's projections, Al1's p orbital along the axis of Vzz holds 0.64 electrons, and the two across it 0.81 each on average; Al3's p orbital along the axis of Vzz holds 0.65 electrons, and the two across it 0.82 each on average; Al4's p orbital along the axis of Vzz holds 0.66 electrons, and the two across it 0.82 each on average. These counts move charge from anions to cations, so they compare only between sites with like neighbours, and to about 0.03 electron. In our tests an imbalance of under 0.2 electron followed the gradient poorly.", "At La, Y1 and Y3, a coarser mesh of k-points may change the gradient by up to a quarter, or by 0.04 × 10²¹ V/m² where it is small."]}, "run_times": {"this_property": ["r²SCAN single point with electric field gradients (12 atoms, 864 k-points): 11 s on 16 vCPUs (AMD EPYC).", "r²SCAN single point with electric field gradients (12 atoms, 392 k-points): 21 s on 4 vCPUs (AMD EPYC).", "r²SCAN single point (12 atoms, 392 k-points): 26 s on 4 vCPUs (AMD EPYC).", "Together these used 6.1 vCPU-minutes."]}}